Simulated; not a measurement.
{"formula": "WMoS4", "space_group": "Amm2", "property": "vacancy", "of": {"defect": "S vacancy", "site": ["S", "4d", 0, 0.1233, 0.3319], "charge": 0}, "method": {"name": "r²SCAN+rVV10 supercell, relaxed in a fixed cell", "program": "dft", "known_error": "In 25 pure metals the vacancy's energy was 0.3 eV from the measured one on average and up to 1.1 eV off, and five vacancies other than O's in compounds with a gap were 0.2 to 1.1 eV too low; no alloy or metallic compound was checked, and of magnetic compounds only two oxides, whose O vacancies were 0.3 and 0.9 eV too high."}, "notes": ["It is in a supercell of 72 atoms that repeats every 12.2 Å.", "In the compound the chemical potential of S is at most its element's, and wherever it is lower, the vacancy costs less by as much.", "Only the neutral defect was calculated, though in a crystal with a gap a charged one may cost less.", "An element's sites are numbered in the order in which the structure lists them.", "The values leave out spin–orbit coupling.", "The remaining notes are on the crystal's structure and ground state.", "The gap in r²SCAN+rVV10 is typically 20 to 30% too narrow, by our tests."], "caution": "The crystal's structure or ground state is in some doubt; see the notes after the results.", "structure": {"cell": {"a": 3.179, "b": 12.642, "c": 5.488}, "sites": [["W", "2a", 0, 0, 0], ["Mo", "2b", 0.5, 0, 0.4978], ["S", "4d", 0, 0.1233, 0.3319], ["S", "4e", 0.5, 0.1231, 0.8329]], "relaxed_in": "r²SCAN+rVV10", "starting_structure": "a calculated one from the Open Quantum Materials Database"}, "values": {"formation_energy_with_its_atom_put_in_its_element_eV": 3.1, "the_same_with_no_atom_moved_eV": 3.31, "element_as": "orthorhombic S₈ (space group Fddd)", "change_of_net_moment_muB": 0.0}, "ground_state": {"method": "r²SCAN+rVV10", "program": "dft", "energy_above_hull_meV_per_atom": 3, "magnetic_order": "none"}, "notes_on_the_results": {"notes": ["Of the sites that DFT relaxed, the cheapest is S1.", "Relaxing moves the nearest atoms: 1 W by under 0.01 Å; 2 Mo by 0.01 Å inwards on average.", "The crystal's gap in r²SCAN+rVV10 is 1.11 eV, and the vacancy leaves 4.0 empty states in it, about 0.7 eV above the valence band. Its filled levels lie in the valence band or near it, so any electrons that it frees lie that low, which doesn't rule out a deep donor.", "A learned potential (PET-OMat) gave DFT its first guesses, and found no other low minimum by pushing the atoms around this vacancy. Also relaxed: S2, 0.08 eV higher (its largest move is S's 0.10 Å).", "The remaining notes are on the crystal's structure and ground state.", "The crystal's relaxation moved far from the starting structure."]}, "run_times": {"this_property": ["The learned potential PET-OMat, relaxations of a supercell with a vacancy (71 atoms, 2 defect positions): 31 s on 16 vCPUs (Intel Xeon).", "r²SCAN+rVV10 relaxation in a fixed cell, 3 runs (8 k-points): from 32 s (71 atoms, 6 steps) to 50 s (71 atoms, 5 steps) on 16 vCPUs (AMD EPYC), summing to 2.0 min.", "r²SCAN+rVV10 single point, 8 runs (71 atoms): from 22 s (8 k-points) to 47 s (8 k-points, spin-polarised) on 16 vCPUs (AMD EPYC), summing to 4.5 min.", "r²SCAN+rVV10 single point, 2 runs (6 atoms): 7 s (96 k-points) and 8 s (192 k-points) on 4 vCPUs (AMD EPYC).", "Together these used 1.9 vCPU-hours.", "Its runs, timed or not, include those on the perfect crystal, but not any shared ones behind its element's energy."]}}